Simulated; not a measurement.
{"formula": "BaCu2S2", "space_group": "I4_1/amd", "property": "refractive index and optical absorption", "method": {"name": "r²SCAN by independent particles, moved to HSE06's gap, without excitons, local fields, phonons or spin–orbit coupling", "program": "dft", "known_error": "In our tests on 54 crystals with direct gaps over 1.2 eV, it missed the refractive index measured below the gap by 3% on average, while Abbe numbers were about a quarter too high, and absorption near the edge was often only half the measured."}, "notes": ["The onsets share the error of HSE06's gap. In our tests on 80 compounds of Cu or Ag, HSE06 missed the measured gap by 0.35 eV on average, and was usually too narrow.", "The remaining notes are on the crystal's structure and ground state.", "r²SCAN puts Cu's and Ag's filled d levels too high, so such a compound's gap is typically 0.6 to 1.1 eV too narrow, and can close."], "structure": {"origin_choice": 2, "cell": {"a": 6.396, "c": 12.222}, "sites": [["Ba", "4a", 0, 0.75, 0.125], ["Cu", "8d", 0, 0, 0.5], ["S", "8e", 0, 0.25, 0.1337]], "relaxed_in": "r²SCAN", "starting_structure": "a guess, made by putting other elements into another crystal's structure, and relaxing or resizing it with learned potentials"}, "values": {"refractive_index_at_long_wavelengths": 2.25, "electronic_permittivity": 5.05, "refractive_index_at_589_nm": 2.39, "refractive_index_at_589_nm_by_polarisation": {"across c": 2.39, "along c": 2.4}, "birefringence_at_long_wavelengths": 0.009, "birefringence_at_589_nm": 0.006, "abbe_number": null, "onset_of_direct_absorption_at_1_per_μm_eV": 2.74, "onset_above_band_gap_eV": 0.02, "onset_of_direct_absorption_at_10_per_μm_eV": 3.5, "direct_absorption_at_589_nm_per_μm": 0, "efficiency_of_an_ideal_solar_cell_0.5_μm_thick_by_direct_absorption_percent": 8.1}, "ground_state": {"method": "r²SCAN", "program": "dft", "energy_above_hull_meV_per_atom": 49, "magnetic_order": "none"}, "notes_on_the_results": {"notes": ["Every transition is moved up by 0.91 eV, which makes the least direct gap 2.71 eV, as in HSE06. That is also its band gap.", "The transition across r²SCAN's least direct gap, at Γ, is allowed: its Kane energy 2|p|²/m is 1.98 eV, as a mean over polarisations (3.0 across c and 0.00 along c). That is summed over the 2 transitions within about 0.03 eV of the lowest.", "The polarisations' onsets lie close together: their spread, from where one reaches 1 per μm to where all do, is 0.07 eV.", "Up to 10 eV, the mean ε₂, smoothed by 0.1 eV, has peaks of 6.3 at 4.9 eV, 5.7 at 7.9 eV and 5.0 at 8.9 eV.", "The mean index rises by 0.1519 from 656 to 486 nm, for an Abbe number of 9.2, which doesn't count, since the crystal absorbs at or near those wavelengths.", "Sunlight (AM1.5G) offers 3.9 mA/cm² above the band gap of 2.71 eV, of which a film 500 nm thick on a mirror, with no reflection at its front, absorbs 3.6. With only the radiative loss of a perfect absorber with that gap, a film's efficiency would be 8.1%.", "The remaining notes are on the crystal's structure and ground state.", "The crystal lies 49 meV per atom above another structure of this formula, one from our own calculations in space group P2_1/c.", "Another structure of this formula, a measured one (COD 1521193) in space group Pnma, lies 39 meV per atom below the crystal."]}, "run_times": {"this_property": ["HSE06 single point with band energies (10 atoms, 75 k-points, bands at 2 k-points): 18 s on 16 vCPUs (AMD EPYC).", "r²SCAN single point with independent-particle optics (10 atoms, 75 k-points, 116 bands, k·p interpolation between the k-points): 42 s on 4 vCPUs (AMD EPYC).", "r²SCAN single point with independent-particle optics (10 atoms, 75 k-points, 1 k-point for the optics, 28 empty bands): 13 s on 4 vCPUs (AMD EPYC).", "Together these used 8.5 vCPU-minutes."]}}